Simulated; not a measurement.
{"formula": "TiV2Si6", "space_group": "C222", "property": "plasma frequency and Fermi velocity", "method": {"name": "r²SCAN", "program": "The DFT code and BoltzTraP2 26.3.1", "known_error": "In our tests on 28 metals, its plasma frequencies missed the measured ones by 13% in the median and were mostly too high, most of all in the magnets Fe and FeSn, at 1.7 and 2.6 times the measured."}, "notes": ["BoltzTraP2 interpolated the bands from 285 irreducible k-points. The sums over the Fermi surface are at 300 K, without spin–orbit coupling. The plasma frequency is Drude's, unscreened. All electrons are taken to have one mean free path λ, which isn't calculated. Correlations that make electrons heavier are left out."], "values": {"plasma_frequency_eV": 3.36, "rms_fermi_velocity_1e5_m_per_s": 4.15, "resistivity_times_mean_free_path_1e-16_ohm_m2": 20.4, "lowest_plasma_frequency_eV": 3.12, "highest_plasma_frequency_eV": 3.71, "resistivity_times_mean_free_path_along_best_axis_1e-16_ohm_m2": 18.4, "resistivity_times_mean_free_path_along_worst_axis_1e-16_ohm_m2": 21.6}, "structure": {"cell": {"a": 4.602, "b": 7.939, "c": 6.386}, "sites": [["Ti", "2a", 0, 0, 0], ["V", "4k", 0.25, 0.25, 0.6677], ["Si", "4g", 0, 0.3405, 0], ["Si", "8l", 0.2438, 0.4163, 0.3371]], "relaxed_in": "r²SCAN", "starting_structure": "a calculated one, made by putting other elements into a structure from the Materials Project or the Crystallography Open Database and relaxing it with the learned potential PET-OMat"}, "ground_state": {"method": "r²SCAN", "program": "dft", "energy_above_hull_meV_per_atom": 13, "magnetic_order": "none"}, "notes_on_the_results": {"notes": ["The plasma frequency is 3.71 eV along c, 3.23 along b and 3.12 along a, with a root mean square of 3.36. On their own k-mesh, these sums have 0.32 states per eV and atom at the Fermi level.", "The resistivity times λ is 18.4 × 10⁻¹⁶ Ω m² along b, 21.4 along a and 21.6 along c, with a harmonic mean of 20.4."]}, "run_times": {"this_property": ["r²SCAN single point with band energies (9 atoms, 360 k-points, bands at 117 k-points): 22 s on 4 vCPUs (AMD EPYC).", "r²SCAN single point with band energies, 2 runs (9 atoms, 360 k-points): 10 s (bands at 285 k-points) and 12 s (bands at 320 k-points) on 16 vCPUs (AMD EPYC).", "BoltzTraP2, band interpolation and Boltzmann transport, 2 runs (9 atoms, 5 bands): 5 s (285 irreducible k-points) and 6 s (117 irreducible k-points) on 4 vCPUs (AMD EPYC).", "Together these used 8.1 vCPU-minutes."]}}